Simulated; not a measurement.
{"what": "Decomposition of SiH3N(CH3)2 in the gas", "formula": "SiC2H9N", "about": "The first step by which one uncharged molecule falls into two, in the gas, which competes with atomic layer deposition. Routes of several steps, chains of radicals, reactions between molecules and those on surfaces weren't searched, and any of them can be far faster. The molecule is a precursor, a co-reactant or a possible by-product of a cycle that deposits a conductor, and may never have been made. Formulas show which atoms are joined, and no multiple bonds.", "method": {"program": "The DFT code, in Gaussian basis sets, with all electrons and scalar relativity (X2C), but for the values that are marked as in plane waves.", "search": "The learned potential OrbMol-v2 searched each species' shapes, conformers and spins. It also ranked the breaking of every bond outside a ring, and the usual eliminations, in which an atom or group moves through a ring of up to six to another that then leaves. It sought the saddles of up to six with low products. DFT followed the loss of each ligand from a metal, and what the potential found likeliest of the rest. Retro-ene steps, those that break two bonds of a ring, and most within one alkyl group weren't searched.", "structures": "The lowest few forms of each low spin, and the saddles, were relaxed in PBE0-D3(BJ), which also gave the harmonic vibrations. That used x2c-TZVPPall on C and H, and the energies' basis on other atoms.", "energies": "Single points on those structures, each with a search for lower electronic states, in x2c-TZVPPall (quadruple zeta from K on) with added diffuse functions, and with no counterpoise correction. Open shells are unrestricted, and so is a singlet where that lowers it. Each species has the spin that is lowest in ωB97M-V, which is the main method, and a saddle has the molecule's. ωB97M(2) is a double hybrid, which can fail badly for a partly filled d shell.", "CCSD(T)": "On restricted Hartree–Fock orbitals, in x2c-TZVPPall, plus MP2's change on going to x2c-QZVPPall with added diffuse functions. Hf to Hg instead have cc-pwCVTZ-PP and cc-pwCVQZ-PP, with core potentials. The valence is correlated, with any shells just under it. It isn't extrapolated to a complete basis.", "plane_waves": "Four functionals that are used on metals' surfaces are shown for comparison, and enter no rate. They are PAW single points on the same structures and spins, with 10 Å or more between periodic images, and cutoffs centred on 510 or 570 eV. RPBE has no dispersion, and optB88-vdW is close kin to rev-vdW-DF2, so their agreement shows little.", "thermal_terms": "An ideal gas of rigid rotors with unscaled harmonic vibrations, in one conformer. The entropy of modes under about 100 cm⁻¹ is damped by Grimme's formula. All the methods share these terms, and the spin–orbit shift.", "charges_and_bond_orders": "Intrinsic charges come from the DFT code's own form of intrinsic atomic orbitals, and bond orders are Wiberg–Mayer indices in similar orbitals.", "rates": "A channel with a saddle has transition-state theory's rate, with no tunnelling. One without is a rough ceiling, as no path was calculated: the equilibrium constant, times the rate at which its products would rejoin at every collision of hard spheres 5 Å across. That ceiling and kT/h cap every channel. A barrier to rejoining, a change of spin or the need to line up can make the real rate lower by powers of ten. Each is then slowed to 100 Pa of N2 by Lindemann and Hinshelwood's formula, with strong collisions and harmonic states. They're forward rates alone, and an error of 10 kJ/mol changes one 8-fold at 300 °C. The shared entropies' error can be tenfold too, and isn't in the spread."}, "check_against_measurements": "A check on 9 measured activation energies (of β-hydride elimination from alkyls of B, Al and Ga, and of the decay of SiH4, Si2H6 and GeH4) missed its marks, as only 5 gave a saddle in PBE0. With ωB97M-V added for such saddles, 9 of the same cases give one, and ωB97M-V is off by a mean of 10 kJ/mol (6.3%), and most on Si2H6, whose saddle lies under its products. Its changes between like molecules are 83% off, and too few are clear for a verdict. On 36 measured main-group bond enthalpies (nearly all to H, halogens or alkyls, and none of them to Ga or In), ωB97M-V is off by a mean of 10 kJ/mol (3.1%), and passes the marks that were set beforehand. Those had too few cases like this molecule's fastest channel to check it. Against 5 measured rates of silanes' and aluminium alkyls' eliminations at high pressure, the rates were off by a mean factor of 18.1 in ωB97M-V, 19.8 in PBE0-D3(BJ) and 86.0 in r²SCAN-D4. As free-energy barriers, in ωB97M-V, 8 differences between them of over 0.2 eV (0.68 on average) were 29% off, and 100% had the right sign. So ωB97M-V missed our pass mark (tenfold, with differences under 50% off and 85% right in sign). No transition metal's rate was checked, nor the slowing at low pressure.", "searched": {"starts_of_the_molecule": 16, "channels_ranked_by_the_learned_potential": 7, "saddles_sought": 3, "saddles_that_it_found": 3}, "channels": [{"reaction": "SiH3N(CH3)2 → SiHN(CH3)2 + H2", "how": "H and H join and leave the same Si", "products_less_the_molecule": {"enthalpy_at_298_K_kJ_per_mol": {"ωB97M-V": 145.5, "PBE0-D3(BJ)": 156.1, "r²SCAN-D4": 155.9, "ωB97M(2)": 147.0, "CCSD(T)": 145.1}, "agreement": "They agree on its sign, and span 11 kJ/mol, or 8% of ωB97M-V's.", "the_same_in_plane_waves": {"rev-vdW-DF2": 130.6, "r²SCAN+rVV10": 156.8, "optB88-vdW": 131.6, "RPBE": 124.8}, "PBE0-D3(BJ)_entropy_at_298_K_and_1_bar_J_per_mol_K": 110}, "saddle": {"notes": "It's the lowest of 16 tries with the learned potential, refined in PBE0-D3(BJ). Only the potential's own saddle, which lies close by, was followed downhill to both sides.", "over_the_molecule": {"enthalpy_at_298_K_kJ_per_mol": {"ωB97M-V": 253.9, "PBE0-D3(BJ)": 241.6, "r²SCAN-D4": 237.1, "ωB97M(2)": 262.9, "CCSD(T)": 256.2}, "agreement": "They agree on its sign, and span 26 kJ/mol, or 10% of ωB97M-V's.", "the_same_in_plane_waves": {"rev-vdW-DF2": 224.1, "r²SCAN+rVV10": 237.1, "optB88-vdW": 231.1, "RPBE": 224.2}, "PBE0-D3(BJ)_entropy_at_298_K_and_1_bar_J_per_mol_K": 5}, "in_PBE0-D3(BJ)": {"imaginary_wavenumber_cm⁻¹": 1230, "breaking": [{"bond": "Si–H", "length_Å": 1.523, "PBE0_order": 0.69}, {"bond": "Si–H", "length_Å": 1.685, "PBE0_order": 0.74}], "forming": [{"bond": "H–H", "length_Å": 1.17, "PBE0_order": 0.22}], "atoms_Å": "C 0.000 0.000 0.000; H 0.493 0.966 0.173; H -0.412 -0.339 0.952; H 0.772 -0.714 -0.312; N -1.041 0.092 -0.996; C -0.560 0.483 -2.300; H 0.257 -0.174 -2.621; H -1.359 0.415 -3.037; H -0.181 1.515 -2.304; Si -2.693 0.086 -0.550; H -3.260 1.373 0.035; H -3.575 -0.354 -1.656; H -3.195 1.593 -1.112"}}, "forward_rate_at_300_°C": {"log10_per_s_in_100_Pa_of_N2": {"ωB97M-V": -9.8, "PBE0-D3(BJ)": -8.7, "r²SCAN-D4": -8.3, "ωB97M(2)": -10.6, "CCSD(T)": -10.0}, "in_ωB97M-V": {"at_high_pressure": {"log10_per_s": -9.8, "Arrhenius_energy_kJ_per_mol": 258, "log10_of_the_prefactor_per_s": 13.7}, "log10_of_the_share_of_10_Pa_of_this_reactant_that_this_step_alone_would_split_at_equilibrium": -1.7}}}, {"reaction": "SiH3N(CH3)2 → HN(CH3)2 + SiH2", "how": "N and H join and leave the same Si", "products_less_the_molecule": {"enthalpy_at_298_K_kJ_per_mol": {"ωB97M-V": 269.1, "PBE0-D3(BJ)": 280.6, "r²SCAN-D4": 290.0, "ωB97M(2)": 274.4, "CCSD(T)": 271.5}, "agreement": "They agree on its sign, and span 21 kJ/mol, or 8% of ωB97M-V's.", "the_same_in_plane_waves": {"rev-vdW-DF2": 267.9, "r²SCAN+rVV10": 292.8, "optB88-vdW": 270.6, "RPBE": 242.1}, "PBE0-D3(BJ)_entropy_at_298_K_and_1_bar_J_per_mol_K": 152}, "saddle": {"notes": "It's the lowest of 16 tries with the learned potential, refined in PBE0-D3(BJ). Only the potential's own saddle, which lies close by, was followed downhill to both sides.", "over_the_molecule": {"enthalpy_at_298_K_kJ_per_mol": {"ωB97M-V": 275.9, "PBE0-D3(BJ)": 260.7, "r²SCAN-D4": 255.6, "ωB97M(2)": 279.3, "CCSD(T)": 276.2}, "agreement": "They agree on its sign, and span 24 kJ/mol, or 9% of ωB97M-V's.", "the_same_in_plane_waves": {"rev-vdW-DF2": 239.9, "r²SCAN+rVV10": 256.3, "optB88-vdW": 247.3, "RPBE": 240.2}, "PBE0-D3(BJ)_entropy_at_298_K_and_1_bar_J_per_mol_K": 2}, "in_PBE0-D3(BJ)": {"imaginary_wavenumber_cm⁻¹": 1540, "breaking": [{"bond": "Si–N", "length_Å": 1.879, "PBE0_order": 0.83}, {"bond": "Si–H", "length_Å": 1.606, "PBE0_order": 0.61}], "forming": [{"bond": "N–H", "length_Å": 1.404, "PBE0_order": 0.33}], "atoms_Å": "C 0.000 0.000 0.000; H 1.005 0.428 0.048; H -0.461 0.086 0.990; H 0.080 -1.070 -0.234; N -0.816 0.693 -0.963; C -0.255 0.833 -2.284; H -0.237 -0.133 -2.810; H -0.860 1.523 -2.873; H 0.765 1.225 -2.234; Si -2.662 0.471 -0.690; H -1.622 1.628 -0.293; H -2.851 -0.955 -0.251; H -3.201 0.525 -2.084"}}, "forward_rate_at_300_°C": {"log10_per_s_in_100_Pa_of_N2": {"ωB97M-V": -11.9, "PBE0-D3(BJ)": -10.6, "r²SCAN-D4": -10.1, "ωB97M(2)": -12.3, "CCSD(T)": -12.0}, "in_ωB97M-V": {"at_high_pressure": {"log10_per_s": -11.9, "Arrhenius_energy_kJ_per_mol": 280, "log10_of_the_prefactor_per_s": 13.6}, "log10_of_the_share_of_10_Pa_of_this_reactant_that_this_step_alone_would_split_at_equilibrium": -6.3}}}, {"reaction": "SiH3N(CH3)2 → SiH3NCH3 + CH3", "how": "a covalent bond breaks", "products_less_the_molecule": {"enthalpy_at_298_K_kJ_per_mol": {"ωB97M-V": 355.2, "PBE0-D3(BJ)": 345.0, "r²SCAN-D4": 316.8, "ωB97M(2)": 362.2, "CCSD(T)": 354.9}, "agreement": "They agree on its sign, and span 45 kJ/mol, or 13% of ωB97M-V's.", "the_same_in_plane_waves": {"rev-vdW-DF2": 346.4, "r²SCAN+rVV10": 319.2, "optB88-vdW": 337.5, "RPBE": 304.2}, "PBE0-D3(BJ)_entropy_at_298_K_and_1_bar_J_per_mol_K": 175}, "ceiling_on_the_forward_rate_at_300_°C": {"log10_per_s_in_100_Pa_of_N2": {"ωB97M-V": -13.3, "PBE0-D3(BJ)": -12.3, "r²SCAN-D4": -9.8, "ωB97M(2)": -13.9, "CCSD(T)": -13.2}, "in_ωB97M-V": {"at_high_pressure": {"log10_per_s": -13.3, "Arrhenius_energy_kJ_per_mol": 353, "log10_of_the_prefactor_per_s": 18.9}, "log10_of_the_share_of_10_Pa_of_this_reactant_that_this_step_alone_would_split_at_equilibrium": -9.6}}}, {"reaction": "SiH3N(CH3)2 → SiH2N(CH3)2 + H", "how": "a covalent bond breaks", "products_less_the_molecule": {"enthalpy_at_298_K_kJ_per_mol": {"ωB97M-V": 374.4, "PBE0-D3(BJ)": 351.0, "r²SCAN-D4": 351.1, "ωB97M(2)": 374.4, "CCSD(T)": 373.1}, "agreement": "They agree on its sign, and span 23 kJ/mol, or 6% of ωB97M-V's.", "the_same_in_plane_waves": {"rev-vdW-DF2": 356.8, "r²SCAN+rVV10": 351.1, "optB88-vdW": 357.1, "RPBE": 336.2}, "PBE0-D3(BJ)_entropy_at_298_K_and_1_bar_J_per_mol_K": 115}, "ceiling_on_the_forward_rate_at_300_°C": {"log10_per_s_in_100_Pa_of_N2": {"ωB97M-V": -17.4, "PBE0-D3(BJ)": -15.3, "r²SCAN-D4": -15.3, "ωB97M(2)": -17.4, "CCSD(T)": -17.3}, "in_ωB97M-V": {"at_high_pressure": {"log10_per_s": -17.4, "Arrhenius_energy_kJ_per_mol": 376, "log10_of_the_prefactor_per_s": 16.9}, "log10_of_the_share_of_10_Pa_of_this_reactant_that_this_step_alone_would_split_at_equilibrium": -12.0}}}], "these_channels_together": {"conditions": "10 Pa of the vapour in 100 Pa of N2. In ωB97M-V at 300 °C the fastest is SiH3N(CH3)2 → SiHN(CH3)2 + H2, which has the rate of its saddle. It's for single molecules, with no oligomer counted.", "fastest_of_them_at_300_°C": "the same in every method", "log10_of_the_forward_rate_per_s": {"100 °C": {"ωB97M-V": -22.4, "PBE0-D3(BJ)": -20.7, "r²SCAN-D4": -20.0, "ωB97M(2)": -23.7, "CCSD(T)": -22.7}, "200 °C": {"ωB97M-V": -14.8, "PBE0-D3(BJ)": -13.4, "r²SCAN-D4": -12.9, "ωB97M(2)": -15.8, "CCSD(T)": -15.0}, "300 °C": {"ωB97M-V": -9.8, "PBE0-D3(BJ)": -8.7, "r²SCAN-D4": -8.3, "ωB97M(2)": -10.6, "CCSD(T)": -10.0}, "400 °C": {"ωB97M-V": -6.3, "PBE0-D3(BJ)": -5.3, "r²SCAN-D4": -4.9, "ωB97M(2)": -7.0, "CCSD(T)": -6.5}}, "spread_across_methods_in_powers_of_ten": {"100 °C": 3.6, "200 °C": 2.8, "300 °C": 2.4, "400 °C": 2.1}, "°C_at_which_the_forward_rate_reaches_0.01_per_s": {"ωB97M-V": 580, "PBE0-D3(BJ)": 540, "r²SCAN-D4": 505, "ωB97M(2)": 605, "CCSD(T)": 585}, "°C_at_which_SiH3N(CH3)2 → SiHN(CH3)2 + H2_alone_would_split_1%_of_10_Pa_of_its_reactant_at_equilibrium": {"ωB97M-V": 275, "PBE0-D3(BJ)": 315, "r²SCAN-D4": 315, "ωB97M(2)": 280, "CCSD(T)": 275}}, "species": [{"species": "SiH3N(CH3)2", "spin_in_ωB97M-V": "singlet", "in_PBE0-D3(BJ)": {"bond_lengths_Å": {"C–H": [1.09, 1.1], "C–N": [1.44], "Si–N": [1.72], "Si–H": [1.49, 1.5]}, "dipole_moment_D": 0.99, "highest_filled_level_eV": -6.41, "orbital_gap_eV": 6.18, "zero_point_energy_kJ_per_mol": 281.1, "entropy_at_298_K_J_per_mol_K": 327, "atoms_Å": "C 0.000 0.000 0.000; H 0.912 0.608 -0.013; H -0.418 0.050 1.007; H 0.294 -1.042 -0.193; N -0.949 0.499 -0.965; C -0.439 0.529 -2.313; H -0.180 -0.471 -2.692; H -1.176 0.964 -2.991; H 0.466 1.146 -2.365; Si -2.637 0.385 -0.671; H -2.881 0.771 0.743; H -3.228 -0.975 -0.869; H -3.327 1.308 -1.608"}}, {"species": "CH3", "spin_in_ωB97M-V": "doublet", "in_PBE0-D3(BJ)": {"bond_lengths_Å": {"C–H": [1.08]}, "atoms_Å": "C 0.000 0.000 0.000; H 0.208 0.568 0.894; H -0.318 -1.029 0.076; H 0.110 0.460 -0.970"}}, {"species": "SiH3NCH3", "spin_in_ωB97M-V": "doublet", "in_PBE0-D3(BJ)": {"bond_lengths_Å": {"C–H": [1.09, 1.1], "C–N": [1.42], "Si–N": [1.74], "Si–H": [1.48, 1.49]}, "atoms_Å": "C 0.000 0.000 0.000; H 0.107 0.038 1.088; H -0.986 0.443 -0.219; H -0.048 -1.047 -0.331; N 0.986 0.796 -0.638; Si 1.509 0.490 -2.269; H 2.970 0.730 -2.340; H 1.206 -0.894 -2.740; H 0.808 1.465 -3.148"}}, {"species": "SiH2N(CH3)2", "spin_in_ωB97M-V": "doublet", "in_PBE0-D3(BJ)": {"bond_lengths_Å": {"C–H": [1.09, 1.1], "C–N": [1.44], "Si–N": [1.72], "Si–H": [1.5]}, "atoms_Å": "C 0.000 0.000 0.000; H -0.067 -0.850 -0.692; H 0.941 0.523 -0.206; H -0.820 0.684 -0.221; N -0.049 -0.417 1.379; C 1.018 -1.309 1.757; H 0.936 -1.574 2.812; H 1.990 -0.825 1.604; H 1.011 -2.235 1.168; Si -1.489 -0.279 2.315; H -2.106 1.035 1.960; H -1.069 -0.298 3.749"}}, {"species": "H", "spin_in_ωB97M-V": "doublet"}, {"species": "SiHN(CH3)2", "spin_in_ωB97M-V": "singlet", "in_PBE0-D3(BJ)": {"bond_lengths_Å": {"C–H": [1.09, 1.1], "C–N": [1.45], "Si–N": [1.71], "Si–H": [1.53]}, "atoms_Å": "C 0.000 0.000 0.000; H -0.786 -0.698 -0.308; H 0.576 0.285 -0.881; H 0.663 -0.528 0.694; N -0.570 1.177 0.625; C -1.344 0.845 1.802; H -1.756 1.748 2.246; H -0.719 0.337 2.546; H -2.166 0.167 1.546; Si -0.283 2.722 -0.053; H -1.101 3.475 1.001"}}, {"species": "H2", "spin_in_ωB97M-V": "singlet", "in_PBE0-D3(BJ)": {"bond_lengths_Å": {"H–H": [0.74]}, "atoms_Å": "H 0.000 0.000 0.000; H -0.017 0.678 -0.309"}}, {"species": "HN(CH3)2", "spin_in_ωB97M-V": "singlet", "in_PBE0-D3(BJ)": {"bond_lengths_Å": {"C–H": [1.09, 1.1], "C–N": [1.45], "N–H": [1.01]}, "atoms_Å": "C 0.000 0.000 0.000; H -0.868 -0.658 0.091; H -0.229 0.743 -0.765; H 0.844 -0.614 -0.354; N 0.241 0.653 1.266; H 0.952 1.363 1.157; C 0.626 -0.271 2.308; H 1.496 -0.897 2.051; H -0.209 -0.944 2.522; H 0.853 0.274 3.225"}}, {"species": "SiH2", "spin_in_ωB97M-V": "singlet", "in_PBE0-D3(BJ)": {"bond_lengths_Å": {"Si–H": [1.52]}, "atoms_Å": "Si 0.000 0.000 0.000; H 1.512 0.040 -0.197; H -0.111 -1.256 -0.858"}}], "relaxed_again_in_plane_waves": {"method": "From the same search, relaxed in rev-vdW-DF2 with the spin held, and with vibrations by finite differences. Its entropy is harmonic, at 1 bar, with softer modes raised to 50 cm⁻¹.", "species": [{"species": "SiH3N(CH3)2", "in_rev-vdW-DF2": {"spin": "singlet", "entropy_at_298_K_J_per_mol_K": 328, "wavenumbers_cm⁻¹_(imaginary_as_negative)": "130 138 222 247 266 356 655 667 696 890 942 942 990 1057 1086 1132 1173 1271 1399 1425 1428 1436 1454 1474 2083 2158 2168 2855 2858 2921 2927 3004 3005"}}]}, "run_times": ["search over shapes, conformers and spins, with the learned potential OrbMol-v2, 8 runs (2 to 13 atoms): 11 to 31 s each on 4 vCPUs (AMD EPYC, Intel Xeon).", "rev-vdW-DF2 relaxations and vibrations in plane waves, in the DFT code (13 atoms): 527 s on 8 vCPUs (AMD EPYC).", "single points in four functionals in plane waves, in the DFT code, 13 runs (1 to 13 atoms): 44 to 121 s each on 8 vCPUs (AMD EPYC).", "PBE0-D3(BJ) relaxations and vibrations, in the DFT code, 9 runs (1 to 13 atoms): 3 to 37 s each on 4 vCPUs (AMD EPYC).", "single points in four functionals, with PBE0's charges and bond orders, in the DFT code, 11 runs (1 to 13 atoms): 4 to 38 s each on 4 vCPUs (AMD EPYC).", "survey of the ways to fall apart, with the learned potential OrbMol-v2 (13 atoms): 33 s on 4 vCPUs (AMD EPYC).", "CCSD(T) in a triple-zeta basis, and MP2 in a quadruple-zeta one, in the DFT code, 3 runs (13 atoms): 13 to 16 s each on 16 vCPUs (AMD EPYC).", "CCSD(T) in a triple-zeta basis, and MP2 in a quadruple-zeta one, in the DFT code, 4 runs (1 to 4 atoms): 2 to 4 s each on 4 vCPUs (AMD EPYC).", "CCSD(T) in a triple-zeta basis, and MP2 in a quadruple-zeta one, in the DFT code, 4 runs (9 to 12 atoms): 8 to 66 s each on 8 vCPUs (AMD EPYC).", "search for a saddle point, with the learned potential OrbMol-v2, 3 runs (13 atoms): 147 to 226 s each on 4 vCPUs (AMD EPYC).", "PBE0-D3(BJ) saddle search and vibrations, in the DFT code, 2 runs (13 atoms): 28 to 29 s each on 4 vCPUs (AMD EPYC)."]}